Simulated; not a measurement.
{"formula": "Ba3AlS4Br", "space_group": "Pnma", "property": "relaxed structure and formation energy", "method": {"name": "r²SCAN+rVV10", "program": "dft"}, "notes": ["A learned potential took the relaxation's first steps, and DFT finished it. No distortion of lower symmetry was looked for, except any that an order of spins or orbitals brings, so the crystal may be unstable against one.", "The hull is built from a list of measured and predicted phases of these elements, in the same method. Most of those were relaxed by a learned potential and then loosely by DFT, which in a few left the potential's cell as it was.", "A label such as Ba1 counts that element's sites, in the structure's order.", "Our list of phases has no other structure of this formula, so none was compared.", "The gap in r²SCAN+rVV10 is typically 20 to 30% too narrow, by our tests."], "values": {"formation_energy_eV_per_atom": -2.263, "energy_above_hull_meV_per_atom": 0, "cohesive_energy_eV_per_atom": 4.95, "band_gap_eV": 3.51, "gap_is_direct": false, "least_direct_gap_eV": 3.62, "density_g_per_cm3": 4.27, "volume_Å3_per_atom": 27.97, "magnetic_order": "none", "dimensions_of_bonding": 3, "is_polar": false, "nearest_neighbours_Å": {"Al–S": 2.21, "Ba–S": 3.03, "Ba–Br": 3.27}, "neighbours": {"Ba1": "6 S at 3.03 to 3.25 Å and 2 Br at 3.27 and 3.62 Å [BaS₆Br₂ triangular dodecahedron]", "Ba2": "7 S at 3.24 to 3.66 Å, 2 Br at 3.36 and 3.42 Å and 1 Al at 3.60 Å", "Al": "4 S (2 at 2.21 and 2 at 2.24 Å) [AlS₄ tetrahedron, angles 106 to 119°]", "S1, S2 and S3": "1 Al at 2.21 to 2.24 Å and 5 Ba at 3.03 to 3.66 Å", "Br": "6 Ba at 3.27 to 3.62 Å"}, "lowest_mixture_of_other_formulas": [{"formula": "Ba5Al2S8", "space_group": "Cmce", "share_of_atoms": 0.833, "formation_energy_eV_per_atom": -2.154, "structure_is_by_analogy": true}, {"formula": "BaBr2", "space_group": "Pnma", "share_of_atoms": 0.167, "formation_energy_eV_per_atom": -2.556, "structure_is_from": "the Materials Project"}], "energy_above_that_mixture_meV_per_atom": -42}, "measured": ["Measured at an unlisted temperature: a = 12.374 Å, b = 9.573 Å and c = 8.461 Å (Tudi et al., Dalton Transactions, 2019; COD 7700681). The relaxed volume is 0.5% larger. In the measured cell, the relaxed fractional coordinates put every atom within 0.04 Å of its measured place.", "Measured: volume 27.84 Å³/atom (296 K, diffraction)."], "structure": {"cell": {"a": 12.35, "b": 9.621, "c": 8.473}, "sites": [["Ba", "4c", 0.0261, 0.25, 0.0864], ["Ba", "8d", 0.164, 0.0213, 0.5897], ["Al", "4c", 0.3945, 0.25, 0.8102], ["S", "4c", 0.2167, 0.25, 0.8621], ["S", "4c", 0.4915, 0.25, 0.0338], ["S", "8d", 0.0714, 0.5514, 0.1881], ["Br", "4c", 0.2673, 0.25, 0.33]], "relaxed_in": "r²SCAN+rVV10", "before_relaxation": {"source": "a measured one from the Crystallography Open Database", "space_group": "Pnma", "cell": {"a": 12.374, "b": 9.573, "c": 8.461}, "sites": [["Ba", "4c", 0.025, 0.25, 0.0867], ["Ba", "8d", 0.1647, 0.0212, 0.5911], ["Al", "4c", 0.3945, 0.25, 0.8107], ["S", "4c", 0.2178, 0.25, 0.8661], ["S", "4c", 0.4919, 0.25, 0.0337], ["S", "8d", 0.0719, 0.5514, 0.1882], ["Br", "4c", 0.2682, 0.25, 0.3324]]}}, "notes_on_the_results": {"notes": ["Through its 6 S and 2 Br, Ba1 shares faces with 6 Ba, edges with 6 Ba and 1 Al, and corners with 4 Ba and 4 Al. Through its 7 S and 2 Br, Ba2 shares faces with 8 Ba and 1 Al, edges with 2 Ba and 2 Al, and corners with 9 Ba. Through its 4 S, Al shares faces with 2 Ba, edges with 5 Ba, and corners with 4 Ba.", "The formation energy is relative to bcc Ba, fcc Al, orthorhombic S₈ and solid Br₂.", "The relaxed crystal is itself among the listed phases, and the Materials Project or the COD lists a sample in its space group.", "No moments survive from a start with parallel spins.", "The band gap is indirect, from the zone-boundary point k = (0.5, 0, 0.5) to Γ. The least direct gap lies at Γ. Here k is in the reciprocal axes of the conventional cell."], "on_the_method": {"known_error": "On compounds with a large volume per atom in our tests, it missed measured formation enthalpies by 0.06 eV per atom and volumes by 1.7% on average. Its competing phases and elements may have used any of our builds. Put on one zero, their energies agreed within 0.13 meV per atom in nine of ten, but about one magnetic run in fifty ended in another state."}}, "run_times": {"relaxation_and_ground_state": ["The learned potential PET-MAD, first guess at the structure, which DFT may not use (36 atoms): 15 s on 4 vCPUs (AMD EPYC).", "r²SCAN+rVV10 single point, 2 runs (36 atoms): 16 s (12 k-points, spin-polarised) and 24 s (54 k-points) on 16 vCPUs (AMD EPYC).", "r²SCAN+rVV10 relaxation (36 atoms, 12 k-points, 5 steps): 18 s on 16 vCPUs (AMD EPYC).", "r²SCAN+rVV10 single point with band energies, 3 runs (36 atoms, 12 k-points): from 14 s (bands at 7 k-points) to 30 s (bands at 48 k-points) on 16 vCPUs (AMD EPYC), summing to 64 s.", "Together these used 34 vCPU-minutes."]}}